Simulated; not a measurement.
{"formula": "SbO2", "space_group": "Pnna", "property": "Seebeck coefficient against doping and temperature", "of": {"carriers": "holes"}, "method": {"name": "Boltzmann equation at a constant relaxation time, on HSE06's bands with spin–orbit coupling, as our own script fitted them to its levels and r²SCAN's", "program": "The DFT code and BoltzTraP2 26.3.1", "known_error": "In our only tests with gaps over 1 eV in r²SCAN, on three oxides and TiCoSb, whose gaps reach 2.2 eV, it fell short of all 14 measured coefficients, typically by a third. Our checks add no k-points between the lines that a note describes, so a value can occasionally be off by several times what they show, above all where many bands cross near an edge, as in a supercell."}, "notes": ["Each mass is that of one parabolic band with as many holes and the same conductivity or Seebeck coefficient.", "While one sign of carrier conducts, the coefficient depends on how the relaxation time changes with energy, and not on its length. The second set of values has scattering in proportion to the density of states, which in doped crystals missed measurements by more, nearly always falling short, and sometimes had the wrong sign.", "Doping only moves the Fermi level in the static crystal's bands, which is crude at 10²¹ per cm³. Phonon drag and polarons are left out, and whether the crystal can be so doped or so heated isn't calculated.", "The remaining notes are on the crystal's structure and ground state.", "The gap in r²SCAN is typically 20 to 30% too narrow, by our tests."], "caution": "Some of these results are doubtful; see the notes after them.", "structure": {"cell": {"a": 5.505, "b": 11.863, "c": 4.84}, "sites": [["Sb", "4c", 0.25, 0, 0.2117], ["Sb", "4d", 0.6162, 0.25, 0.25], ["O", "8e", 0.0803, 0.0952, 0.9197], ["O", "8e", 0.139, 0.6906, 0.0029]], "relaxed_in": "r²SCAN", "starting_structure": "a calculated one from the Materials Project"}, "values": {"net_doping_per_cm3": [1e+18, 1e+19, 1e+20, 1e+21], "seebeck_coefficient_microvolt_per_K": {"300 K": [673, 475, 277, 93], "600 K": [740, 541, 343, 151], "900 K": [776, 577, 379, 183]}, "seebeck_coefficient_with_scattering_by_density_of_states_microvolt_per_K": {"300 K": [651, 453, 256, 71], "600 K": [714, 515, 317, 124], "900 K": [753, 554, 356, 162]}, "seebeck_coefficient_by_axis_microvolt_per_K": {"a": {"300 K": [677, 479, 281, 96], "600 K": [744, 546, 348, 155], "900 K": [779, 581, 383, 186]}, "b": {"300 K": [618, 420, 224, null], "600 K": [734, 536, 341, 188], "900 K": [null, null, null, null]}, "c": {"300 K": [667, 469, 271, 86], "600 K": [726, 528, 329, 133], "900 K": [756, 558, 359, 160]}}, "conductivity_over_relaxation_time_1e18_per_ohm_m_s": {"300 K": [0.0099, 0.099, 0.97, 8.5], "600 K": [0.0081, 0.081, 0.81, 7.3], "900 K": [0.0068, 0.068, 0.68, 6.2]}, "conductivity_over_relaxation_time_by_axis_1e18_per_ohm_m_s": {"a": {"300 K": [0.021, 0.21, 2.1, 19], "600 K": [0.018, 0.18, 1.8, 17], "900 K": [0.016, 0.16, 1.5, 14]}, "b": {"300 K": [0.0008, 0.0079, 0.072, null], "600 K": [0.00048, 0.0048, 0.047, 0.38], "900 K": [null, null, null, null]}, "c": {"300 K": [0.0075, 0.075, 0.73, 6.1], "600 K": [0.0058, 0.058, 0.57, 4.9], "900 K": [0.0045, 0.045, 0.44, 3.8]}}, "fermi_level_below_the_valence_band_top_eV": {"300 K": [-0.15, -0.09, -0.02, 0.07], "600 K": [-0.34, -0.22, -0.1, 0.04], "900 K": [-0.55, -0.38, -0.19, 0.01]}, "conductivity_mass_in_electron_masses": {"300 K": [2.9, 2.9, 2.9, 3.3], "600 K": [3.5, 3.5, 3.5, 3.9], "900 K": [4.1, 4.1, 4.2, 4.5]}, "seebeck_mass_in_electron_masses": {"300 K": [4.0, 4.0, 3.9, 3.3], "600 K": [3.4, 3.4, 3.3, 3.1], "900 K": [3.0, 3.0, 2.9, 2.8]}, "highest_power_factor_over_relaxation_time_1e10_W_per_m_K2_s": {"300 K": 9.8, "600 K": 17, "900 K": 21}, "doping_at_that_power_factor_per_cm3": {"300 K": 4e+20, "600 K": 7e+20, "900 K": 1e+21}, "seebeck_coefficient_at_that_power_factor_microvolt_per_K": {"300 K": 172, "600 K": 178, "900 K": 183}, "gap_of_these_bands_eV": 3.29}, "ground_state": {"method": "r²SCAN", "program": "dft", "energy_above_hull_meV_per_atom": 5, "magnetic_order": "none"}, "notes_on_the_results": {"notes": ["The bands are r²SCAN's, corrected by a fit to HSE06's own levels at 38 k-points. Near the edges the fit misses a point that is left out of it by about 5 meV, on average.", "The bands have a gap of 3.29 eV, against a gap of 2.63 eV in r²SCAN with spin–orbit coupling.", "Within 0.3 eV of their top, the valence bands have maxima at the zone-boundary point k = (0, 0.5, 0) (one valley, shared by 2 bands). Here k is in the reciprocal axes of the conventional cell. Valleys with a barrier of under 15 meV between them count as one. Where two bands cross, the interpolation can make the crossing look like a valley.", "The sums count the calculated bands' states within 1.2 eV of the band edges, with BoltzTraP2's limit on the Fermi function's argument (fd._FD_XMAX) set to 60. For the second set, our script finds the mean squared velocity at each energy in bins of 0.005 meV, on up to eight randomly shifted k-meshes.", "BoltzTraP2 interpolated the bands from 513 k-points that symmetry leaves distinct, and misses further points near the edges by about 1 meV. The crystal's lattice planes lie up to 11.9 Å apart, so each k-point near a band edge was put on a line of 16 across the zone, at right angles to those planes. As a check, the sums were repeated with lines of half as many, and with a Fourier series that is smoother from one line to the next, each time with other random shifts. That changes the given tables of Seebeck coefficients and conductivities by 4% or less, with a coefficient's size taken as at least 86 μV/K and at most 500. Any that it changes by over 5%, or doesn't give, is null, as is an axis's coefficient wherever its conductivity is. So is any mass or power factor that rests on one, or itself changes by over 10%, or whose best doping isn't settled. The values along an axis are null wherever it conducts under 2% as well as the best, since the fit's errors of a few meV can exceed the bands' own dispersion along it.", "The values without an axis are for grains of all orientations side by side. It can conduct under 5% as well along b as it does at best, so the coefficient there is of little use.", "The highest power factor is sought among the dopings of 10¹⁷ to 10²¹ per cm³ that give the coefficient the carriers' own sign, and leave the Fermi level within 0.5 eV of the gap. At 900 K it is still rising at one of those limits.", "The remaining notes are on the crystal's structure and ground state.", "The crystal lies 5 meV per atom above another structure of this formula, a measured one (COD 9005378) in space group C2/c."]}, "run_times": {"this_property": ["r²SCAN+SOC single point with band energies, 6 runs (24 atoms, 32 k-points): from 22 s (bands at 5 k-points) to 79 s (bands at 61 k-points) on 16 vCPUs, summing to 3.8 min.", "Gaussian-process model of a hybrid's correction to the bands, 3 runs: 1 to 2 s each on 4 vCPUs (AMD EPYC), summing to 5 s.", "HSE06+SOC single point with band energies, 5 runs (24 atoms, 18 k-points, bands at 6 k-points, light settings): 1.9 to 2.6 min each on 32 vCPUs (Intel Xeon), summing to 11 min.", "r²SCAN+SOC single point with band energies, 5 runs (24 atoms, 32 k-points): from 50 s to 2.8 min (both of those: bands at 73 k-points) on 16 vCPUs (Intel Xeon), summing to 8.9 min.", "BoltzTraP2, band interpolation and Boltzmann transport, 3 runs (24 atoms, 9 bands): from 18 s (276 irreducible k-points) to 27 s (513 irreducible k-points) on 4 vCPUs (AMD EPYC), summing to 68 s.", "BoltzTraP2, band interpolation and search for valleys (24 atoms, 9 bands, 155 irreducible k-points): 4 s on 4 vCPUs (AMD EPYC).", "Together these used 9.5 vCPU-hours."]}}